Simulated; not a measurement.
{"formula": "V5Cr4Al", "space_group": "P4/mmm", "property": "plasma frequency and Fermi velocity", "method": {"name": "r²SCAN", "program": "The DFT code and BoltzTraP2 26.3.1", "known_error": "In our tests on 28 metals, its plasma frequencies missed the measured ones by 13% in the median and were mostly too high, most of all in the magnets Fe and FeSn, at 1.7 and 2.6 times the measured."}, "notes": ["BoltzTraP2 interpolated the bands from 1452 irreducible k-points. The sums over the Fermi surface are at 300 K, without spin–orbit coupling. The plasma frequency is Drude's, unscreened. All electrons are taken to have one mean free path λ, which isn't calculated. Correlations that make electrons heavier are left out.", "These are the figures of the magnetic order that is given, and can change much with that order.", "The remaining notes are on the crystal's structure and ground state.", "r²SCAN puts the magnetic metals Cr, Fe and Co too low in energy beside many of their compounds, so one that has been made can seem unstable, most of all where that element is among its competing phases.", "r²SCAN can give a metal moments that are too large, or that the real one lacks, and can choose the wrong order."], "structure": {"cell": {"a": 2.991, "c": 14.665}, "sites": [["V", "1a", 0, 0, 0], ["V", "2g", 0, 0, 0.197], ["V", "2g", 0, 0, 0.3881], ["Cr", "2h", 0.5, 0.5, 0.0995], ["Cr", "2h", 0.5, 0.5, 0.2997], ["Al", "1d", 0.5, 0.5, 0.5]], "relaxed_in": "r²SCAN", "starting_structure": "a calculated one from the Alexandria database"}, "values": {"plasma_frequency_eV": 3.35, "rms_fermi_velocity_1e5_m_per_s": 2.63, "resistivity_times_mean_free_path_1e-16_ohm_m2": 13.1, "lowest_plasma_frequency_eV": 1.05, "highest_plasma_frequency_eV": 4.03, "resistivity_times_mean_free_path_along_best_axis_1e-16_ohm_m2": 9.12, "resistivity_times_mean_free_path_along_worst_axis_1e-16_ohm_m2": 105}, "ground_state": {"method": "r²SCAN", "program": "dft", "energy_above_hull_meV_per_atom": 77, "magnetic_order": "antiferromagnetic"}, "notes_on_the_results": {"notes": ["The plasma frequency is 4.03 eV in the ab plane and 1.05 along c, with a root mean square of 3.35. On their own k-mesh, these sums have 0.81 states per eV and atom at the Fermi level.", "The resistivity times λ is 9.12 × 10⁻¹⁶ Ω m² in the ab plane and 105 along c, with a harmonic mean of 13.1."]}, "run_times": {"this_property": ["r²SCAN single point with band energies, 13 runs (20 atoms, 338 k-points, spin-polarised): from 26 s (bands at 49 k-points) to 1.8 min (bands at 320 k-points) on 16 vCPUs (AMD EPYC), summing to 16 min.", "BoltzTraP2, band interpolation and Boltzmann transport, 5 runs (20 atoms, 36 bands): from 5 s (120 irreducible k-points) to 24 s (1,452 irreducible k-points) on 4 vCPUs (Intel Xeon), summing to 49 s.", "Together these used 4.4 vCPU-hours."]}}